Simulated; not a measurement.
{"formula": "Rb2Fe(SO4)2·6H2O", "space_group": "P2_1/c", "property": "electric field gradients and quadrupole couplings", "method": {"name": "r²SCAN+U (U = 2.5 eV on Fe)", "program": "dft", "known_error": "In our tests on 74 crystals, none a known magnet or with a U, 83 quadrupole couplings lay typically 10% from the measured ones, but small ones can be far off, and in four salts with nearly degenerate d orbitals Fe's Mössbauer splittings were mostly 1.6 to 3 times too large."}, "notes": ["The gradients are for atoms at rest. Vzz is the tensor's principal value of largest size. A coupling is the size of eQVzz/h, for the isotope's tabulated quadrupole moment Q (Stone, IAEA, INDC(NDS)-0833, 2021). A site's number counts its element's sites in the structure's order.", "The gradients are those of the magnetic state, whose order, uneven filling of the orbitals or slight distortion can give a site a gradient or an asymmetry that the structure's symmetry forbids. Where it makes a site's atoms differ, the largest is given. An NQR line leaves out the hyperfine field of that order, which would split it.", "Our tests had no ²H. Where water or a CH₃, NH₃ or NH₄ group turns, a measured coupling is an average, and can be far smaller.", "The remaining notes are on the crystal's structure and ground state.", "In our tests on oxides, the gap in r²SCAN with a U missed measured ones by 0.5 eV on average, and was about as often too wide as too narrow.", "r²SCAN+U can choose the wrong magnetic order, or give one to a crystal that really has none."], "caution": "Some of these results are doubtful; see the notes after them.", "values": {"sites": {"Rb": {"Vzz_1e21_V_per_m2": -1.55, "asymmetry": 0.89, "Vzz_axis": "at 14° to its shortest bond (to O)", "isotope": "87Rb", "quadrupole_coupling_size_MHz": 5.0, "highest_NQR_line_MHz": 2.81}, "Fe": {"Vzz_1e21_V_per_m2": 17.4, "asymmetry": 0.25}, "H1": {"Vzz_1e21_V_per_m2": 3.31, "asymmetry": 0.11, "isotope": "2H", "quadrupole_coupling_size_MHz": 0.229, "highest_NQR_line_MHz": 0.178}, "H2": {"Vzz_1e21_V_per_m2": 3.2, "asymmetry": 0.11, "isotope": "2H", "quadrupole_coupling_size_MHz": 0.221, "highest_NQR_line_MHz": 0.172}, "H3": {"Vzz_1e21_V_per_m2": 3.52, "asymmetry": 0.11, "isotope": "2H", "quadrupole_coupling_size_MHz": 0.244, "highest_NQR_line_MHz": 0.189}, "H4": {"Vzz_1e21_V_per_m2": 3.32, "asymmetry": 0.11, "isotope": "2H", "quadrupole_coupling_size_MHz": 0.23, "highest_NQR_line_MHz": 0.179}, "H5": {"Vzz_1e21_V_per_m2": 3.13, "asymmetry": 0.13, "isotope": "2H", "quadrupole_coupling_size_MHz": 0.216, "highest_NQR_line_MHz": 0.169}, "H6": {"Vzz_1e21_V_per_m2": 3.27, "asymmetry": 0.13, "isotope": "2H", "quadrupole_coupling_size_MHz": 0.226, "highest_NQR_line_MHz": 0.177}, "S": {"Vzz_1e21_V_per_m2": -0.7, "asymmetry": 0.48, "isotope": "33S", "quadrupole_coupling_size_MHz": 1.18, "highest_NQR_line_MHz": 0.611}, "O1": {"Vzz_1e21_V_per_m2": -12.5, "asymmetry": 0.78, "isotope": "17O", "quadrupole_coupling_size_MHz": 7.72, "highest_NQR_line_MHz": 2.12}, "O2": {"Vzz_1e21_V_per_m2": 13.7, "asymmetry": 0.1, "isotope": "17O", "quadrupole_coupling_size_MHz": 8.46, "highest_NQR_line_MHz": 2.53}, "O3": {"Vzz_1e21_V_per_m2": -12.7, "asymmetry": 0.84, "isotope": "17O", "quadrupole_coupling_size_MHz": 7.84, "highest_NQR_line_MHz": 2.13}, "O4": {"Vzz_1e21_V_per_m2": 13.4, "asymmetry": 0.07, "isotope": "17O", "quadrupole_coupling_size_MHz": 8.32, "highest_NQR_line_MHz": 2.49}, "O5": {"Vzz_1e21_V_per_m2": -12.7, "asymmetry": 0.69, "isotope": "17O", "quadrupole_coupling_size_MHz": 7.86, "highest_NQR_line_MHz": 2.19}, "O6": {"Vzz_1e21_V_per_m2": 13.5, "asymmetry": 0.12, "isotope": "17O", "quadrupole_coupling_size_MHz": 8.38, "highest_NQR_line_MHz": 2.51}, "O7": {"Vzz_1e21_V_per_m2": 13.4, "asymmetry": 0.09, "isotope": "17O", "quadrupole_coupling_size_MHz": 8.31, "highest_NQR_line_MHz": 2.49}}}, "structure": {"cell": {"a": 6.275, "b": 12.416, "c": 9.17, "beta": 105.29}, "sites": [["Rb", "4e", 0.3457, 0.1506, 0.6299], ["Fe", "2a", 0, 0, 0], ["H", "4e", 0.0133, 0.6891, 0.6529], ["H", "4e", 0.0785, 0.5996, 0.7779], ["H", "4e", 0.0954, 0.1283, 0.2484], ["H", "4e", 0.3235, 0.0971, 0.2165], ["H", "4e", 0.325, 0.645, 0.5274], ["H", "4e", 0.3375, 0.5632, 0.4], ["S", "4e", 0.2711, 0.6377, 0.0971], ["O", "4e", 0.0165, 0.1142, 0.8242], ["O", "4e", 0.0574, 0.6749, 0.1208], ["O", "4e", 0.1702, 0.1182, 0.1684], ["O", "4e", 0.2331, 0.5727, 0.9577], ["O", "4e", 0.2985, 0.569, 0.4968], ["O", "4e", 0.3903, 0.57, 0.2271], ["O", "4e", 0.4118, 0.7322, 0.0878]], "relaxed_in": "r²SCAN+U (U = 2.5 eV on Fe)", "starting_structure": "a calculated one from the Materials Project"}, "ground_state": {"method": "r²SCAN+U", "program": "dft", "energy_above_hull_meV_per_atom": 0, "magnetic_order": "ferromagnetic", "kind_of_order_is_decided_in_this_method": false}, "notes_on_the_results": {"notes": ["Where the asymmetry is near 1, Vzz's sign and axis say little.", "The remaining notes are on the crystal's structure and ground state.", "The magnetic order is undecided, since the lowest states are too close to rank with confidence.", "The electrons with a U may settle in several states, and this is the lowest that a search found in this cell."]}, "run_times": {"this_property": ["r²SCAN+U single point with electric field gradients (62 atoms, 63 k-points, spin-polarised): 1.7 min on 16 vCPUs (AMD EPYC)."]}}